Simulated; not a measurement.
{"formula": "CuIn2PS2", "space_group": "I-4m2", "property": "point defect", "of": {"defect": "N on S's site"}, "method": {"name": "HSE06 supercell at one k-point, with the atoms held where r²SCAN left them after a search in PBEsol, and corrected for its size", "program": "VASP 6.6.1, with our DFT code for the band gap and the permittivities, our DFT code for the step to the valence-band top, and pydefect 0.10.1 for the correction", "known_error": "Only two deep acceptors' levels were checked, which were 0.06 and 0.13 eV deeper than measured; it binds localised holes less deeply than our study in r²SCAN, by up to 2 eV in the widest gaps. Any check of this hybrid's levels against measurement, here or in the notes, used r²SCAN's step from the supercell's highest filled level to the valence-band top. None was repeated with the hybrid's own step, which is used here. That step is calculated in our DFT code, and is taken to be the same in VASP."}, "notes": ["Only the nearest neighbours are listed, so longer bonds may be left out.", "The remaining notes are on the crystal's structure and ground state.", "r²SCAN puts Cu's and Ag's filled d levels too high, so such a compound's gap is typically 0.6 to 1.1 eV too narrow, and can close."], "caution": "Some of these results are doubtful; see the notes after them.", "values": {"host_band_gap_eV": 0.98, "stable_charges": [0, -1], "further_charges_may_be_stable": true, "transition_levels": [{"charges": "0/-1", "above_valence_band_eV": 0.48, "below_conduction_band_eV": 0.49}]}, "structure": {"cell": {"a": 4.039, "c": 16.707}, "sites": [["Cu", "2a", 0, 0, 0], ["In", "4e", 0, 0, 0.3409], ["P", "2c", 0, 0.5, 0.25], ["S", "4f", 0, 0.5, 0.5699]], "relaxed_in": "r²SCAN", "starting_structure": "a calculated one, made by putting other elements into a structure from the Materials Project or the Crystallography Open Database and relaxing it with the learned potential PET-OMat"}, "ground_state": {"method": "r²SCAN", "program": "our DFT code", "energy_above_hull_meV_per_atom": 16, "magnetic_order": "none"}, "notes_on_the_results": {"notes": ["Charges from +1 to −1 were calculated, in a supercell of 54 atoms whose images lie 12.0 Å apart. There, at one mean-value k-point, away from Γ, VASP relaxed ten defect structures with PBEsol, and then, with r²SCAN, the best at each charge that the defect held. A relaxation stops, often at its first step in the second functional, once it is predicted to gain under 4 meV more in the first or 8 meV in the second, and that gain is counted. One that runs out of steps may have up to 50 meV left. The size correction (after Kumagai and Oba) uses a static permittivity of 11.1 to 11.8 by axis, from our DFT code's perturbation theory with r²SCAN. That functional gives this crystal a direct gap of only 0.22 eV, so the permittivity is a rough one, from a coarse k-mesh that avoids the points of high symmetry.", "VASP then ran HSE06 on three of the defect's structures and on the perfect cell, with the atoms held. Those are the states that were stable in r²SCAN or might become so, and the hybrid hasn't tested any other charge. The valence-band top is the perfect cell's highest level, moved by HSE06's own step from its k-point to the true top, and the gap of 1.0 eV is HSE06's by our DFT code. The step from the perfect cell's highest filled level to the valence-band top is 0.20 eV, by two HSE06 runs in our DFT code on r²SCAN's structures: the perfect supercell at its one k-point, and the crystal's own cell on a k-mesh. Having only one k-point shifts that level, usually downwards through the exact exchange, and counting the step from it cancels that error.", "As the Fermi level rises through the gap, the defect's charge goes from 0 to −1. (0/−1) lies 0.48 eV above the valence-band top and 0.49 eV below the conduction-band bottom. No positive state was found to be stable in the gap (but no starting structure put a second hole into the first one's distortion).", "Counting from the valence-band top, the study from r²SCAN's energies, in the same gap, has (0/−1) at 0.49 eV. That study's energy at a charge of 0 isn't plain r²SCAN's, whose self-interaction tends to spread a carrier. The trapped hole's energy is taken from its orbital, as calculated in the same structure without that carrier.", "At a charge of −1, it has 2 Cu at 1.98 Å and 2 In at 2.14 Å, where S had 2 Cu at 2.33 Å and 2 In at 2.51 Å. At a charge of 0, with one unpaired electron and 76% of the atoms' spin on two Cu and one N, it has 2 Cu at 1.97 Å and 2 In at 2.15 Å, where S had 2 Cu at 2.33 Å and 2 In at 2.51 Å.", "With self-interaction taken out, the study in r²SCAN traps a hole 0.49 eV from the valence-band top, at a charge of 0. Methods can differ by half an eV or more on such a carrier, even on one structure."]}, "run_times": {"this_property": ["Our DFT code, r²SCAN single point (6 atoms, 64 k-points): 7 s on 4 vCPUs (AMD EPYC).", "Our DFT code, HSE06 single point with band energies, 2 runs (6 atoms, 147 k-points): 39 s (bands at 1 k-point) and 53 s (bands at 3 k-points) on 16 vCPUs (AMD EPYC).", "Our DFT code, HSE06 single point (6 atoms, 147 k-points): 48 s on 16 vCPUs (Intel Xeon).", "Our DFT code, r²SCAN single point with band energies (6 atoms, 147 k-points, bands at 4 k-points): 7 s on 4 vCPUs (AMD EPYC).", "Our DFT code, r²SCAN DFPT permittivity and Born charges with their ground state (6 atoms, 64 k-points): 2.6 min on 4 vCPUs (AMD EPYC).", "Our DFT code, r²SCAN DFPT Γ-point phonons with their ground state (6 atoms, 64 k-points): 11 min on 4 vCPUs (AMD EPYC).", "pydefect, finite-size charge corrections, 14 runs: 2 to 3 s each on 4 vCPUs, summing to 32 s.", "Our DFT code, HSE06 single point of the perfect supercell for the step to the valence-band top (54 atoms, 1 k-point): 45 s on 16 vCPUs (Intel Xeon).", "Our DFT code, HSE06 single point with band edges for the step to the valence-band top (6 atoms, 147 k-points): 52 s on 16 vCPUs (Intel Xeon).", "Its runs, timed or not, include those on the perfect crystal, and the semilocal search for the defect's structures."]}}